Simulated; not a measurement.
{"formula": "Nb6PtGa", "space_group": "I4/mmm", "property": "plasma frequency and Fermi velocity", "method": {"name": "r²SCAN", "program": "The DFT code and BoltzTraP2 26.3.1", "known_error": "In our tests on 28 metals, its plasma frequencies missed the measured ones by 13% in the median and were mostly too high, most of all in the magnets Fe and FeSn, at 1.7 and 2.6 times the measured."}, "notes": ["BoltzTraP2 interpolated the bands from 918 irreducible k-points. The sums over the Fermi surface are at 300 K, without spin–orbit coupling. The plasma frequency is Drude's, unscreened. All electrons are taken to have one mean free path λ, which isn't calculated. Correlations that make electrons heavier are left out."], "values": {"plasma_frequency_eV": 3.73, "rms_fermi_velocity_1e5_m_per_s": 3.34, "resistivity_times_mean_free_path_1e-16_ohm_m2": 12.8, "lowest_plasma_frequency_eV": 3.48, "highest_plasma_frequency_eV": 3.86, "resistivity_times_mean_free_path_along_best_axis_1e-16_ohm_m2": 12.0, "resistivity_times_mean_free_path_along_worst_axis_1e-16_ohm_m2": 14.8}, "structure": {"cell": {"a": 4.785, "c": 12.062}, "sites": [["Nb", "4e", 0, 0, 0.2554], ["Nb", "8g", 0, 0.5, 0.1244], ["Pt", "2a", 0, 0, 0], ["Ga", "2b", 0, 0, 0.5]], "relaxed_in": "r²SCAN", "starting_structure": "a calculated one from the Alexandria database"}, "ground_state": {"method": "r²SCAN", "program": "dft", "energy_above_hull_meV_per_atom": 118, "magnetic_order": "none"}, "notes_on_the_results": {"notes": ["The plasma frequency is 3.86 eV in the ab plane and 3.48 along c, with a root mean square of 3.73. On their own k-mesh, these sums have 0.83 states per eV and atom at the Fermi level.", "The resistivity times λ is 12.0 × 10⁻¹⁶ Ω m² in the ab plane and 14.8 along c, with a harmonic mean of 12.8."]}, "run_times": {"this_property": ["r²SCAN single point with band energies, 2 runs (8 atoms, 400 k-points): 19 s (bands at 60 k-points) and 28 s (bands at 153 k-points) on 4 vCPUs (Intel Xeon).", "r²SCAN single point with band energies, 5 runs (8 atoms, 400 k-points): from 11 s (bands at 338 k-points) to 29 s (bands at 918 k-points) on 16 vCPUs (Intel Xeon), summing to 86 s.", "BoltzTraP2, band interpolation and Boltzmann transport, 4 runs (8 atoms, 8 bands): from 4 s (60 irreducible k-points) to 8 s (918 irreducible k-points) on 4 vCPUs (AMD EPYC), summing to 21 s.", "Together these used 27 vCPU-minutes."]}}